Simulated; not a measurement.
{"formula": "ZnMnGe2O6", "space_group": "C2/c", "property": "altermagnetism and spin splitting", "method": {"name": "r²SCAN+U (U = 1.7 eV on Mn)", "program": "dft", "known_error": "Its classing of a given order agreed with a second analysis for all 137 antiferromagnets in our tests, so it is as sure as the calculated order and structure."}, "notes": ["The remaining notes are on the crystal's structure and ground state.", "In our tests on oxides of divalent Mn or Ni, the gap in r²SCAN with a U was mostly too narrow, by up to 1.8 eV.", "r²SCAN+U can choose the wrong magnetic order, or give one to a crystal that really has none."], "structure": {"cell": {"a": 10.026, "b": 9.486, "c": 5.496, "beta": 109.52}, "sites": [["Zn", "4e", 0, 0.2334, 0.25], ["Mn", "4e", 0, 0.8974, 0.25], ["Ge", "8f", 0.1943, 0.4143, 0.7291], ["O", "8f", 0.1166, 0.2552, 0.6026], ["O", "8f", 0.1202, 0.0834, 0.1521], ["O", "8f", 0.136, 0.4526, 0.992]], "relaxed_in": "r²SCAN+U (U = 1.7 eV on Mn)", "starting_structure": "a calculated one from the Materials Project"}, "values": {"is_altermagnet": false, "largest_spin_moment_within_a_sphere_μB": 4.25}, "ground_state": {"method": "r²SCAN+U", "program": "dft", "energy_above_hull_meV_per_atom": 21, "magnetic_order": "antiferromagnetic"}, "notes_on_the_results": {"notes": ["In the calculated order, spins are parallel out to 5.50 Å, and opposed in all of the Mn–Mn pairs at 5.59 Å and in all at 6.90 Å. The real crystal's pattern can be another.", "It isn't an altermagnet, since a translation takes one spin's atoms to the other's, which makes the two spins' bands the same at every k-point. None of the orders that were searched is one."]}}